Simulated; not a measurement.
{"formula": "Ta4Ni9Cu3", "space_group": "Pmm2", "property": "plasma frequency and Fermi velocity", "method": {"name": "r²SCAN", "program": "The DFT code and BoltzTraP2 26.3.1", "known_error": "In our tests on 28 metals, its plasma frequencies missed the measured ones by 13% in the median and were mostly too high, most of all in the magnets Fe and FeSn, at 1.7 and 2.6 times the measured."}, "notes": ["BoltzTraP2 interpolated the bands from 1210 irreducible k-points. The sums over the Fermi surface are at 300 K, without spin–orbit coupling. The plasma frequency is Drude's, unscreened. All electrons are taken to have one mean free path λ, which isn't calculated. Correlations that make electrons heavier are left out."], "structure": {"cell": {"a": 4.277, "b": 10.293, "c": 4.446}, "sites": [["Ta", "1a", 0, 0, 0], ["Ta", "1b", 0, 0.5, 0.0149], ["Ta", "2h", 0.5, 0.2451, 0.6862], ["Ni", "1c", 0.5, 0, 0.6708], ["Ni", "2g", 0, 0.1244, 0.513], ["Ni", "2g", 0, 0.3739, 0.5213], ["Ni", "2h", 0.5, 0.1231, 0.1841], ["Ni", "2h", 0.5, 0.3748, 0.1814], ["Cu", "1d", 0.5, 0.5, 0.6612], ["Cu", "2g", 0, 0.2502, 0.0395]], "relaxed_in": "r²SCAN", "starting_structure": "a calculated one from the Materials Project"}, "values": {"plasma_frequency_eV": 3.52, "rms_fermi_velocity_1e5_m_per_s": 3.64, "resistivity_times_mean_free_path_1e-16_ohm_m2": 15.4, "lowest_plasma_frequency_eV": 3.11, "highest_plasma_frequency_eV": 4.01, "resistivity_times_mean_free_path_along_best_axis_1e-16_ohm_m2": 13.0, "resistivity_times_mean_free_path_along_worst_axis_1e-16_ohm_m2": 18.1}, "ground_state": {"method": "r²SCAN", "program": "dft", "energy_above_hull_meV_per_atom": 24, "magnetic_order": "none"}, "notes_on_the_results": {"notes": ["The plasma frequency is 4.01 eV along b, 3.39 along a and 3.11 along c, with a root mean square of 3.52. On their own k-mesh, these sums have 0.44 states per eV and atom at the Fermi level.", "The resistivity times λ is 13.0 × 10⁻¹⁶ Ω m² along b, 15.9 along a and 18.1 along c, with a harmonic mean of 15.4."]}, "run_times": {"this_property": ["r²SCAN single point with band energies, 8 runs (16 atoms, 240 k-points): from 42 s (bands at 82 k-points) to 3.2 min (bands at 605 k-points) on 16 vCPUs (Intel Xeon), summing to 12 min.", "BoltzTraP2, band interpolation and Boltzmann transport, 4 runs (16 atoms, 8 bands): from 2 s (82 irreducible k-points) to 8 s (1,210 irreducible k-points) on 4 vCPUs (Intel Xeon), summing to 16 s.", "Together these used 3.2 vCPU-hours."]}}